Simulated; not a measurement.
{"formula": "SnWO4", "space_group": "Pnna", "property": "core-level binding energy in X-ray photoemission", "of": {"line": "W 4f7/2"}, "method": {"name": "HSE06 without the valence electrons' spin–orbit coupling, with a core electron taken out of one atom in a supercell of 96 atoms, and the valence electrons relaxed (ΔSCF)", "program": "dft", "known_error": "In our tests without moments, this calculation in HSE06 put 15 measured lines of elements past Ti too low by 0.4 to 2.8 eV, so only differences between one element's crystals should be set against measurements."}, "notes": ["The hole leaves the supercell charged. The DFT code adds 0.29 eV for its periodic images, with the electrons' permittivity of 5.9 to 7.2 that it gives in r²SCAN.", "Counted from the valence band's top, an energy tells as much of that top as of the atom's charge, and a spectrum that is counted from the Fermi level would lie higher.", "The energies are the calculation's own, with no measured line to set their scale. In the supercell, the DFT code's search for a lower state of the electrons was off. Satellites, vibrations and surfaces are left out.", "The remaining notes are on the crystal's structure and ground state.", "The gap in r²SCAN is typically 20 to 30% too narrow, by our tests."], "structure": {"cell": {"a": 5.629, "b": 11.713, "c": 5.018}, "sites": [["Sn", "4c", 0.25, 0, 0.2132], ["W", "4d", 0.6616, 0.25, 0.25], ["O", "8e", 0.0965, 0.1049, 0.8988], ["O", "8e", 0.1311, 0.7036, 0.999]], "relaxed_in": "r²SCAN", "starting_structure": "a measured one from the Crystallography Open Database"}, "values": {"binding_energy_from_the_valence_band_top_eV": 33.83, "counted_from": "the valence band's top"}, "ground_state": {"method": "r²SCAN", "program": "dft", "energy_above_hull_meV_per_atom": 2, "magnetic_order": "none"}, "notes_on_the_results": {"notes": ["The same calculation in plain r²SCAN gives 34.40 eV. Part of that difference is the core's own, and alike in all of the element's crystals."]}, "run_times": {"this_property": ["HSE06 single point (24 atoms, 24 k-points): 25 s on 16 vCPUs (AMD EPYC).", "r²SCAN DFPT permittivity and Born charges with their ground state (24 atoms, 60 k-points, further k-points of its own for the field's response): 4.4 min on 16 vCPUs (AMD EPYC).", "pydefect, image-charge correction: 2 s on 4 vCPUs (AMD EPYC).", "HSE06 ΔSCF core-level binding energy from a ground state and a spin-polarised core-hole run (96 atoms, 6 k-points): 59 min on 32 vCPUs (Intel Xeon).", "r²SCAN single point (24 atoms, 24 k-points): 6 s on 4 vCPUs (AMD EPYC).", "r²SCAN ΔSCF core-level binding energy from a ground state and a spin-polarised core-hole run (96 atoms, 6 k-points): 2.9 min on 16 vCPUs (AMD EPYC).", "Together these used 33 vCPU-hours."]}}